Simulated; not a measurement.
{"formula": "CaLa14Y", "space_group": "P4/mmm", "property": "Bader charges", "method": {"name": "r²SCAN, with Bader's analysis of the density", "program": "our DFT code", "known_error": "In our tests on over 100 crystals, our DFT code's and VASP's mean charges of an element differed by 0.01 e in the median, and by about 0.3 e at most, in perchlorates, where our DFT code's match a calculation with all the electrons."}, "notes": ["Sites are numbered by element in the order of the structure's list, and are given only where an element's atoms differ by 0.05 e or more.", "A Bader charge is not an oxidation state: in a salt it's usually smaller, and in an alloy it also counts how the atoms share the space.", "Our own script averages the atoms' charges, and gives any maximum of the density on a bond between two like atoms of a non-metal or metalloid to those atoms."], "caution": "Some of these results are doubtful; see the notes after them.", "structure": {"cell": {"a": 7.606, "c": 10.423}, "sites": [["Ca", "1a", 0, 0, 0], ["La", "1b", 0, 0, 0.5], ["La", "1d", 0.5, 0.5, 0.5], ["La", "2e", 0, 0.5, 0.5], ["La", "2f", 0, 0.5, 0], ["La", "8r", 0.2569, 0.2569, 0.2518], ["Y", "1c", 0.5, 0.5, 0]], "relaxed_in": "r²SCAN", "starting_structure": "a calculated one from the Alexandria database"}, "values": {"mean_charges_e": null}, "ground_state": {"method": "r²SCAN", "program": "our DFT code", "energy_above_hull_meV_per_atom": 25, "magnetic_order": "antiferromagnetic"}, "notes_on_the_results": {"notes": ["A run for this analysis departs from the ground state's: a moment differs by 0.40 μB. So one of the two isn't converged, or they are in different states. For that reason its figures, which follow, don't count as the crystal's values.", "Bader charges, in e, as each element's mean: Ca +1.04, La −0.09 and Y +0.19.", "Where an element's atoms differ, their charges by site are: La1 −0.02, La2 −0.02, La3 +0.03, La4 −0.21 and La5 −0.10.", "The atoms' regions have mean volumes, in Å³, of: Ca 19.4, La 39.3 and Y 32.9.", "The remaining notes are on the crystal's structure and ground state.", "DFT often gives a metal weak moments that the real one lacks, so this one's may not be real."]}, "run_times": {"this_property": ["Our DFT code, r²SCAN single point with Bader charges (32 atoms, 196 k-points, spin-polarised): 6.2 min on 32 vCPUs (Intel Xeon).", "Our DFT code, r²SCAN single point with Bader charges (32 atoms, 196 k-points, spin-polarised): 4.9 min on 16 vCPUs (AMD EPYC).", "Together these used 4.6 vCPU-hours."]}}